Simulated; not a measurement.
{"formula": "Ba3MnU2S9", "space_group": "P-3m1", "property": "band gap", "method": {"name": "HSE06, without phonons or spin–orbit coupling", "program": "dft", "known_error": "We have no test on such magnets, and in our tests on four magnetic dioxides of actinides HSE06 missed the measured gap by 0.3 eV on average."}, "notes": ["Whether the gap is direct is judged in the zone of the magnetic cell, which is twice as large as the crystal's primitive cell and folds its bands.", "Spin–orbit coupling, which is left out, splits a partly filled f shell, and may change this gap markedly.", "The remaining notes are on the crystal's structure and ground state.", "A partly filled 5f shell has several states in r²SCAN, and a calculation can end in one that is up to 0.1 eV per atom above the lowest, with another gap and another ranking of the magnetic orders.", "The ground state's moments on uranium are the spins alone, without the orbital moments that spin–orbit coupling brings. The real moments on uranium, and their order, may be quite different, or they may vanish.", "r²SCAN puts the filled 5f levels of uranium too high and the empty ones too low, so the real gap may be much wider than r²SCAN's.", "r²SCAN+rVV10 can choose the wrong magnetic order, or give one to a crystal that really has none."], "values": {"band_gap_eV": 1.75, "gap_type": "direct", "least_direct_gap_eV": 1.75, "band_gap_with_spin_orbit_eV": null}, "structure": {"cell": {"a": 7.142, "c": 8.816}, "sites": [["Ba", "1a", 0, 0, 0], ["Ba", "2d", "1/3", "2/3", 0.3438], ["Mn", "1b", 0, 0, 0.5], ["U", "2d", "1/3", "2/3", 0.8188], ["S", "3e", 0.5, 0, 0], ["S", "6i", 0.1621, 0.8379, 0.6618]], "relaxed_in": "r²SCAN+rVV10", "starting_structure": "a calculated one from the Alexandria database"}, "ground_state": {"method": "r²SCAN+rVV10", "program": "dft", "energy_above_hull_meV_per_atom": 0, "band_gap_eV": 0.96, "band_gap_with_spin_orbit_eV": 0.92, "magnetic_order": "antiferromagnetic"}, "notes_on_the_results": {"notes": ["HSE06 with spin–orbit coupling isn't set up here for magnets. The change that the coupling makes in r²SCAN+rVV10 would leave a gap of 1.71 eV, but what it does to this partly filled shell there needn't hold in HSE06."]}, "run_times": {"this_property": ["HSE06 single point with band energies (30 atoms, 9 k-points, bands at 5 k-points, spin-polarised): 17 min on 16 vCPUs (Intel Xeon).", "HSE06 single point with band energies (30 atoms, 9 k-points, bands at 5 k-points, spin-polarised): 8.5 min on 32 vCPUs (Intel Xeon).", "PBEsol+U single point, 2 runs (30 atoms, 4 k-points, spin-polarised): 29 to 47 s each on 4 vCPUs (Intel Xeon).", "PBEsol+U search for the lowest filling of the orbitals (30 atoms, 4 k-points, spin-polarised, light settings): 65 s on 4 vCPUs (Intel Xeon).", "Together these used 9.2 vCPU-hours."]}}